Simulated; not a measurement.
{"formula": "Tl3Ce2YSe6", "space_group": "C2/m", "property": "orbital make-up of the electronic states", "method": {"name": "r²SCAN+rVV10, with Löwdin's projections of the states", "program": "our DFT code", "known_error": "In our tests on 61 crystals, our DFT code and VASP agreed within 0.05 eV on a centre and 1 point on a share nine times in ten, but another choice of orbitals often changes a share by 10 to 60% of itself, and typically moves a centre by 0.1 eV, or by 0.3 for an early metal's d and 0.7 for a metal's p."}, "notes": ["Our DFT code projects the states on free atoms' orbitals, made orthogonal by Löwdin's method, and our own script averages over energy, so counts and shares are approximate.", "A shell's centre is the mean energy of the middle 80% of its filled states, over all its element's atoms, and its marks are the means around their 10% and 90% points. Its count includes its share of the bonds, so a formally empty shell has one too.", "Energies are from the valence-band top, and states are counted down to −12 eV, or −17 for Tl 6s, Tl 6p, Ce 5d, Y 4d and Se 4p. A shell may have gaps between its marks, so its centre is a mean and needn't be a level. Weight in a distant band can pull a mark far out, and the centre too.", "The shares of the highest filled and the lowest empty state are means over any states that are degenerate with them. Those within 0.3 eV can differ, since a flatter band nearby can outweigh that state.", "The rest of the states lies in shells that aren't named, such as most elements' outer s, or in no orbital, as between the atoms. Most metals' empty p shells aren't projected on, so their neighbours' counts and shares take in part of that weight.", "The d shells of Ce and Y are wide enough to take in part of the neighbours' states, so their weight in the filled states can be too high.", "These states are calculated without spin–orbit coupling, which would split Ce 4f, Se 4p and Tl 6p, and could mix or swap the make-up of the band edges.", "The remaining notes are on the crystal's structure and ground state.", "r²SCAN leaves the 4f electron of trivalent Ce at the Fermi level, which can make an insulator a metal. A partly filled 4f shell has several states in r²SCAN, and a calculation can end in one that is up to 0.1 eV per atom above the lowest.", "The ground state leaves out spin–orbit coupling, which may narrow or close its gap.", "r²SCAN+rVV10 can choose the wrong magnetic order, or give one to a crystal that really has none."], "caution": "The crystal's structure or ground state is in some doubt; see the notes after the results.", "structure": {"cell": {"a": 7.399, "b": 12.809, "c": 8.031, "beta": 107.88}, "sites": [["Tl", "2a", 0, 0, 0], ["Tl", "4g", 0, 0.3317, 0], ["Ce", "4h", 0, 0.1665, 0.5], ["Y", "2d", 0, 0.5, 0.5], ["Se", "4i", 0.2471, 0, 0.7125], ["Se", "8j", 0.2318, 0.3381, 0.7097]], "relaxed_in": "r²SCAN+rVV10", "starting_structure": "a calculated one from the Alexandria database"}, "values": {"filled_shells": {"Tl 6s": {"electrons_per_atom": 1.9, "centre_eV": -5.21, "lower_mark_eV": -6.5, "upper_mark_eV": -1.8}, "Tl 6p": {"electrons_per_atom": 0.9, "centre_eV": null, "lower_mark_eV": null, "upper_mark_eV": -2.4}, "Ce 5d": {"electrons_per_atom": 1.7, "centre_eV": null, "lower_mark_eV": null, "upper_mark_eV": -2.0}, "Ce 4f": {"electrons_per_atom": 1.2, "centre_eV": -0.25, "lower_mark_eV": -2.1, "upper_mark_eV": 0.0}, "Y 4d": {"electrons_per_atom": 1.7, "centre_eV": null, "lower_mark_eV": null, "upper_mark_eV": -2.0}, "Se 4p": {"electrons_per_atom": 4.6, "centre_eV": -2.85, "lower_mark_eV": -4.4, "upper_mark_eV": -1.8}}, "shares_within_0.3_eV_of_the_valence_band_top_percent": {"Ce 4f": 99}, "shares_within_0.3_eV_of_the_conduction_band_bottom_percent": {"Ce 4f": 87, "Ce 5d": 4, "Y 4d": 3, "Tl 6p": 3, "Se 4p": 2, "the rest": 2}, "shares_of_the_highest_filled_state_percent": {"Ce 4f": 100}, "shares_of_the_lowest_empty_state_percent": {"Ce 4f": 81, "Ce 5d": 6, "Tl 6p": 6, "Y 4d": 4, "Se 4p": 1, "the rest": 2}, "other_spins_edge_below_the_valence_band_top_eV": 0.54, "other_spins_edge_above_the_conduction_band_bottom_eV": 0.35, "top_and_bottom_have_opposite_spins": false}, "ground_state": {"method": "r²SCAN+rVV10", "program": "our DFT code", "energy_above_hull_meV_per_atom": 3, "magnetic_order": "ferromagnetic", "kind_of_order_is_decided_in_this_method": false}, "notes_on_the_results": {"notes": ["Part of Tl 6p lies far down, among the s bands, which pull its lower mark down to −13.0 eV, and can pull its centre too, which comes out at −4.80 eV, so neither is given as a value.", "Part of Ce 5d lies far down, among the s bands, which pull its lower mark down to −11.9 eV, and can pull its centre too, which comes out at −3.88 eV, so neither is given as a value.", "Part of Y 4d lies far down, among the s bands, which pull its lower mark down to −11.4 eV, and can pull its centre too, which comes out at −3.70 eV, so neither is given as a value.", "The remaining notes are on the crystal's structure and ground state.", "The magnetic order is undecided, since the lowest states are too close to rank with confidence.", "The magnetic order is in doubt, since the runs that ranked the orders may have filled the orbitals differently.", "Beside the open 4f shell of trivalent Ce, the gap in r²SCAN+rVV10 usually opens at the 4f levels, and one of this size was typically a third of HSE06's in our tests."]}, "run_times": {"this_property": ["Our DFT code, r²SCAN+rVV10 single point with density of states (12 atoms, 100 k-points, 648-point k-mesh for the density of states, spin-polarised): 3.2 min on 16 vCPUs (Intel Xeon)."]}}